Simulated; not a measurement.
{"formula": "ScCrV2O6", "space_group": "P1", "property": "spontaneous polarisation and its reversal", "method": {"name": "r²SCAN+U (U = 1 eV on Cr and 1 eV on V), with a search for a non-polar structure from which the Berry phase could be followed, at 0 K", "program": "The DFT code, with our own scripts for that search", "known_error": "The error of these figures isn't known, since our tests against measurement counted no such run."}, "notes": ["References were sought only in the cell of the crystal's magnetic order. An antipolar order that needs a larger cell wasn't tried, and could lie far lower, even below the crystal.", "The remaining notes are on the crystal's structure and ground state.", "In our tests on oxides, the gap in r²SCAN with a U missed measured ones by 0.5 eV on average, and was about as often too wide as too narrow.", "r²SCAN+U can choose the wrong magnetic order, or give one to a crystal that really has none.", "With a U, an order of the d orbitals can distort a crystal far more than it really does."], "caution": "Some of these results are doubtful; see the notes after them.", "values": {"spontaneous_polarisation_μC_per_cm2": null, "switching_barrier_upper_bound_meV_per_atom": null, "polar_well_depth_upper_bound_meV_per_atom": null, "ideal_switching_field_upper_bound_MV_per_cm": null}, "structure": {"cell": {"a": 5.076, "b": 5.089, "c": 5.47, "alpha": 90.7, "beta": 117.23, "gamma": 119.34}, "sites": [["Sc", "1a", 0, 0, 0], ["Cr", "1a", 0.9767, 0.4901, 0.4682], ["V", "1a", 0.5745, 0.2934, 0.8683], ["V", "1a", 0.5851, 0.7991, 0.3888], ["O", "1a", 0.0801, 0.891, 0.6669], ["O", "1a", 0.0946, 0.6878, 0.1859], ["O", "1a", 0.4634, 0.575, 0.6787], ["O", "1a", 0.4947, 0.4118, 0.1834], ["O", "1a", 0.7668, 0.0966, 0.1741], ["O", "1a", 0.7726, 0.1966, 0.6693]], "relaxed_in": "r²SCAN+U (U = 1 eV on Cr and 1 eV on V)", "starting_structure": "a calculated one from the Alexandria database"}, "ground_state": {"method": "r²SCAN+U", "program": "dft", "energy_above_hull_meV_per_atom": 34, "magnetic_order": "antiferromagnetic"}, "notes_on_the_results": {"notes": ["Those differ slightly, which adds to the error of any difference between the runs, and can by itself fail a check.", "No polarisation or barrier is given. The reference is a non-polar structure halfway to the reversed crystal, but the electrons' state and its Berry phase couldn't be followed smoothly to it. Each atom is taken straight to a nearby place of its kind in the reversed copy, so routes on which a group turns far, and most on which layers slide, aren't tried.", "Relaxed with its symmetry held, the reference has space group P-1, and came out 40.8 meV per atom above the crystal.", "With its own axes and origin, it has a = 5.081 Å, b = 5.088 Å, c = 5.772 Å, alpha = 64.2°, beta = 64.36° and gamma = 60.1°, with Sc at 1a (0, 0, 0), Cr at 1h (0.5, 0.5, 0.5), V at 2i (0.1863, 0.19, 0.434), O at 2i (0.114, 0.3934, 0.7108), O at 2i (0.224, 0.8861, 0.2871) and O at 2i (0.3904, 0.7828, 0.7125).", "This reference did relax, but we give no depth for the polar well where a calculation on its route failed or is in doubt.", "With a U this crystal's electrons have several states, which weren't searched again in the reference. That could therefore lie lower, so its energy, the well's depth and the field aren't given as values. Where a reference slides back into the crystal, it is relaxed again from a symmetric filling of the orbitals, which can leave it tens of meV per atom too high.", "The remaining notes are on the crystal's structure and ground state.", "The crystal's relaxation began in space group R3 with 10 atoms in the primitive cell, and didn't keep that symmetry.", "Against the structure on which the magnetic orders were first compared, the lowest one's relaxation strains the crystal by up to 1.2% and shifts atoms by up to 0.06 Å."]}, "run_times": {"this_property": ["r²SCAN+U relaxation, 2 runs (20 atoms, spin-polarised): 23 s (48 k-points, 2 steps) and 83 s (60 k-points, 12 steps) on 16 vCPUs (AMD EPYC).", "r²SCAN+U single point (20 atoms, 192 k-points, spin-polarised): 79 s on 16 vCPUs (AMD EPYC).", "r²SCAN+U single point with band energies, 3 runs (20 atoms, 192 k-points, spin-polarised): from 69 s (bands at 15 k-points) to 2.0 min (bands at 144 k-points) on 16 vCPUs (AMD EPYC), summing to 4.8 min.", "r²SCAN+U single point with Berry-phase polarisation, 8 runs (20 atoms, 120 k-points, spin-polarised): 1.7 to 2.5 min each on 16 vCPUs, summing to 17 min.", "r²SCAN+U single point with Berry-phase polarisation, 5 runs (20 atoms, 120 k-points, spin-polarised): 29 to 39 s each on 16 vCPUs (AMD EPYC), summing to 2.9 min.", "Together these used 7.3 vCPU-hours."]}}